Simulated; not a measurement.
{"formula": "Co2(SO4)3", "space_group": "Pbcn", "property": "relaxed structure and formation energy", "method": {"name": "r²SCAN+U (U = 2.3 eV on Co)", "program": "dft", "known_error": "On oxides and halides with a U in our tests, it missed measured formation enthalpies by 0.03 eV per atom and volumes by 1% on average. Its competing phases and elements may have used any of our builds. Put on one zero, their energies agreed within 0.13 meV per atom in nine of ten, but about one magnetic run in fifty ended in another state."}, "notes": ["A learned potential took the relaxation's first steps, and DFT finished it. No distortion of lower symmetry was looked for, except any that an order of spins or orbitals brings, so the crystal may be unstable against one.", "The hull is built from a list of measured and predicted phases of these elements, in the same method. Most of those were relaxed by a learned potential and then loosely by DFT, which in a few left the potential's cell as it was.", "The energies of the metals with a U, and of O₂, F₂ and Cl₂, each have a shift that is fitted to measured formation enthalpies.", "A label such as S1 counts that element's sites, in the structure's order.", "The formation energy is relative to Co's fitted energy, orthorhombic S₈ and O₂'s fitted energy.", "In our tests on oxides, the gap in r²SCAN with a U missed measured ones by 0.5 eV on average, and was about as often too wide as too narrow.", "r²SCAN+U can choose the wrong magnetic order, or give one to a crystal that really has none."], "caution": "Some of these results are doubtful; see the notes after them.", "structure": {"cell": {"a": 11.598, "b": 8.446, "c": 8.452}, "sites": [["Co", "8d", 0.1225, 0.2495, 0.047], ["S", "4c", 0, 0.5238, 0.25], ["S", "8d", 0.1491, 0.0916, 0.3877], ["O", "8d", 0.0292, 0.1396, 0.4075], ["O", "8d", 0.0415, 0.3789, 0.88], ["O", "8d", 0.0961, 0.4209, 0.1955], ["O", "8d", 0.1574, 0.0848, 0.8999], ["O", "8d", 0.194, 0.1328, 0.2302], ["O", "8d", 0.2196, 0.1631, 0.5133]], "relaxed_in": "r²SCAN+U (U = 2.3 eV on Co)", "before_relaxation": {"source": "a calculated one from the Alexandria database", "space_group": "Pbcn", "cell": {"a": 11.798, "b": 8.516, "c": 8.567}, "sites": [["Co", "8d", 0.1223, 0.2492, 0.0462], ["S", "4c", 0, 0.525, 0.25], ["S", "8d", 0.1487, 0.0946, 0.3886], ["O", "8d", 0.0308, 0.1434, 0.4104], ["O", "8d", 0.0454, 0.3777, 0.8757], ["O", "8d", 0.0934, 0.4223, 0.19], ["O", "8d", 0.1564, 0.0817, 0.903], ["O", "8d", 0.1921, 0.1337, 0.2311], ["O", "8d", 0.2204, 0.1656, 0.5121]]}}, "values": {"formation_energy_eV_per_atom": -1.377, "energy_above_hull_meV_per_atom": 38, "band_gap_eV": 1.32, "gap_is_direct": true, "least_direct_gap_eV": 1.32, "density_g_per_cm3": 3.26, "volume_Å3_per_atom": 12.17, "magnetic_order": "antiferromagnetic", "kind_of_order_is_decided_in_this_method": false, "net_moment_μB_per_formula_unit": 0.0, "dimensions_of_bonding": 3, "is_polar": false, "nearest_neighbours_Å": {"S–O": 1.45, "Co–O": 1.91}, "neighbours": {"Co": "6 O at 1.91 to 2.03 Å [CoO₆ octahedron, angles 85 to 97°]", "S1 and S2": "4 O at 1.45 to 1.50 Å", "O1, O2, O3, O4, O5 and O6": "1 S at 1.45 to 1.50 Å and 1 Co at 1.91 to 2.03 Å (S–O–Co 132 to 172°)"}, "lowest_mixture_of_other_formulas": [{"formula": "CoS2O7", "space_group": "P-1", "share_of_atoms": 0.588, "formation_energy_eV_per_atom": -1.473, "structure_is_from": "our own calculations"}, {"formula": "CoSO4", "space_group": "Cmcm", "share_of_atoms": 0.353, "formation_energy_eV_per_atom": -1.553, "structure_is_from": "the Materials Project"}, {"formula": "O2", "share_of_atoms": 0.059}], "energy_above_that_mixture_meV_per_atom": 38}, "notes_on_the_results": {"notes": ["Through its 6 O, Co shares corners with 6 S. Through its 4 O, each S shares corners with 4 Co.", "Another structure of this formula, one built by analogy with a form of Fe₂S₃O₁₂, in space group P-1, lies 8 meV per atom below the crystal. That structure has a formation energy of −1.385 eV per atom and 12.6 Å³ per atom, and is listed with 34 atoms in its primitive cell. On its own mesh of k-points, that structure's gap is 1.3 eV in r²SCAN+U (a full calculation may find another magnetic order, and a gap that differs by about 1 eV).", "Occupations of the d shells' natural orbitals, out of 1 for each spin, with U = 2.3 eV on Co: Co, majority 1.00 × 3, 0.99 × 2 and minority 1.00, 0.34, 0.17 × 2, 0.16.", "The electrons with a U may settle in several states, and this is the lowest that a search found in this cell.", "The band gap is direct, at Γ."]}, "run_times": {"relaxation_and_ground_state": ["The learned potential PET-OMat, first guess at the structure, which DFT may not use (68 atoms): 11 s on 4 vCPUs (AMD EPYC).", "r²SCAN+U single point, 40 runs: from 11 s (68 atoms, 18 k-points, light settings) to 2.2 min (68 atoms, 72 k-points, spin-polarised) on 16 vCPUs (Intel Xeon), summing to 39 min.", "r²SCAN+U search for the lowest filling of the orbitals (68 atoms, 4 k-points, spin-polarised, light settings): 11 min on 16 vCPUs (Intel Xeon).", "r²SCAN+U search for the lowest filling of the orbitals (68 atoms, 4 k-points, spin-polarised, light settings): 5.3 min on 4 vCPUs (Intel Xeon).", "r²SCAN+U relaxation, 2 runs (68 atoms, 7 steps): 31 s (18 k-points) and 89 s (24 k-points, spin-polarised) on 16 vCPUs (Intel Xeon).", "r²SCAN+U single point with band energies, 2 runs (68 atoms, 72 k-points, spin-polarised): 2.5 min (bands at 8 k-points) and 3.8 min (bands at 47 k-points) on 16 vCPUs (Intel Xeon).", "Together these used 16 vCPU-hours."]}}